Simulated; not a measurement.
{"title": "CF₄ breaking the Si–O back bond of (*O)₂SiF₂, on α-cristobalite SiO₂(101) with 4.9 F per nm² (after 1 HF)", "sort": "cleavage of a back bond", "process": "chemical etching, by neutral molecules or atoms in a vacuum, with no ions, light or solvent", "equation": "(*O)₂SiF₂ + CF₄(g) → (*O)SiF₃ + *OCF₃", "notation": "A star marks an atom that is bound to the rest of the solid, a dot a dangling bond, and (g) one molecule or atom in the gas.", "surface": "α-cristobalite SiO₂(101) with 4.9 F per nm². The surface had already been through (*O)₃SiF + HF(g) → (*O)₂SiF₂ + *OH. Each earlier step gave the lowest such product that a search found, whatever its barrier.", "molecules": ["CF₄, carbon tetrafluoride"], "series": [{"series": "A molecule breaks one of a surface atom's bonds (the proton's relay: none; the surface: α-cristobalite SiO₂(101) with 4.9 F per nm²; the site: 1; the bond: to *O (a back bond); the atom's end groups: F₂; the atom's bonds to the solid: 2; the earlier steps: 1 × HF)", "what_changes": "the etchant", "here": "CF₄"}, {"series": "A molecule breaks one of a surface atom's bonds (the etchant: CF₄; the proton's relay: none; the atom's end groups: F₂; the atom's bonds to the solid: 2; the earlier steps: 1 × HF; the kind of bond: one to the solid)", "what_changes": "the surface and its site", "here": "α-cristobalite SiO₂(101) with 4.9 F per nm²; site 1; (*O)₂SiF₂; bond to *O (a back bond)"}, {"series": "A molecule breaks one of a surface atom's bonds (the etchant: CF₄; the proton's relay: none; the surface: α-cristobalite SiO₂(101) with 4.9 F per nm²; the site: 1; the atom's end groups at first: F; the kind of bond: one to the solid; the earlier steps' gas: HF)", "what_changes": "the number of earlier steps on that atom", "here": "1, (*O)₂SiF₂, bond to *O (a back bond)"}], "method": {"slab": "The slab was cut from the bulk crystal, with two sheets of tetrahedra. Its lowest layers are held at the bulk's places, and their cut bonds are capped with H. Its top was annealed with the learned potential PET-MAD-S 1.6, and r²SCAN+rVV10 then chose among several forms. For this record DFT relaxed all but the 40 held atoms of the slab's 106 (Si₃₂H₉O₅₆F₉), in a periodic cell of 12.86 by 12.86 Å at 99° (1.63 nm²) that is 25 Å high. The cell's sides and the held atoms' places were set beforehand, with our DFT code, another plane-wave PAW code.", "dft": "Plane-wave PAW DFT in VASP 6.6.1, with a cutoff of 500 eV, the Γ point alone, Gaussian smearing of 0.01 eV and a dipole correction. Each gas is one molecule in a box, at the same cutoff. The PAW datasets are VASP's C_GW_new, F_GW_new, H_GW, O_GW_new and Si, whose projectors are applied in real space on slabs. Structures were converged on r²SCAN+rVV10's own forces, to 0.03 eV/Å unless a doubt says otherwise, by our optimiser, in which a learned potential only chooses the next point. Each energy is then a single point from a fresh start, with its total moment held at a whole number. Where a closed shell on a slab had orbitals that polarise easily, or a narrow gap, a start with opposed moments was tried too, and a triplet if that won, if the gap was narrow or, in r²SCAN+rVV10, if one atom had filled and empty levels close together. A molecule with a small gap was tried at other total moments. Other methods began from r²SCAN+rVV10's moments, and on a slab kept an open shell's total. The lowest state is given, and that search can miss a lower one. The values in HSE06-D3(BJ), rev-vdW-DF2 and RPBE are such single points on r²SCAN+rVV10's structures, and not those methods' own minima or saddles. RPBE has no dispersion term, so can put a state that dispersion binds, as it does a large adsorbed molecule, far too high. Short launches in RPBE start each run, seed its spins, and print the charges of r²SCAN+rVV10's orbitals, which they then hold still. Their energies and forces, of which VASP can warn, aren't used. HSE06's exact exchange is on VASP's coarser grid (PRECFOCK = Fast), which by an estimate puts about 1% of such cases off by 0.02 to 0.05 eV, or over 10% of a small value.", "search": "Paths were searched with the potential PET-MAD (PET-MAD-S 1.6, learned from r²SCAN without spin), with D3(BJ) added. From 2 choices of reacting atoms it relaxed 98 poses with the bonds half made, tried to climb from 4 of them to saddles, and drove the bonds from 10 other starts, and found 8 paths, repeats included. One of the lowest paths was then tried in DFT. Each saddle has a negative curvature in DFT, and was followed down on both sides. A lower path, or another reaction altogether, may exist. Any barrier between the gas and the path's start wasn't searched for in DFT. Beside those counts, a second search from 24 new starts, with another learned potential, offered DFT no further path. The lowest product was also sought by a second search, from new starts.", "clusters": "A value “on a cluster” is the slab's in HSE06-D3(BJ), plus the named method's less HSE06-D3(BJ)'s on CH4F6O2Si2, which is cut from each structure around the reacting atoms, with H on its 4 cut bonds. A gas is its own cluster. Those runs are PySCF's, all-electron and scalar-relativistic (X2C), with density fitting and no counterpoise correction. The functionals are in x2c-TZVPPall with added diffuse functions, and the VV10 and rVV10 terms are evaluated on densities that were converged without them. CCSD(T) is on restricted Hartree–Fock orbitals in x2c-TZVPPall, with a frozen core, and without the empty natural orbitals that MP2 and HSE06 hardly fill. MP2 adds those orbitals and the step to x2c-QZVPPall with diffuse functions, without extrapolating. Whatever the cluster leaves out, such as most of a molecule's binding by dispersion, stays the hybrid's. As a test of the cut, the change from r²SCAN+rVV10 to HSE06-D3(BJ) in the barrier differs by 0.02 eV between cluster and slab, or 1% of that value. In six steps of deposition, ωB97M-V's values on a cluster lay a mean 0.07 eV (6%) from its values on the whole slab in our DFT code, mostly binding more, and 0.19 eV (25%) for one adsorption.", "zero_point_terms": "They are harmonic, from the vibrations of 11 atoms at and around the reacting bonds, with all the others held. DFT's are from central differences of 0.03 Å, which soften the turning of an X–H, so that a free H₂'s or HF's reads up to about 200i cm⁻¹. "}, "known_errors": ["Where 17 saddles from the same search were set against experiments, mostly for small molecules on silicon and metals, r²SCAN+rVV10's energy from the gas was off by 0.38 eV on average (70% of their mean size), and too low in 16. Against seven measured activation energies of eliminations from silanes, halodisilanes and germanes in the gas, r²SCAN+rVV10 with zero-point terms was off by 0.18 eV on average (8%), and missed our mark on the changes between like reactions (0.28 eV off, or about 100% of their mean size). On those molecules ωB97M-V (7%) and CCSD(T) (5%) met our marks. The highest step of one atom's removal didn't predict the measured activation energies of eight whole etches of Si and SiO₂, and missed our mark. Three of those, all by halogens or their atoms, had a stage for which no path to a stable product was found, and the other five were off by 0.8 eV on average (about 80%). These checks, and any counts of repeated searches, are from calculations in our DFT code, another code. The quickest 26 of 28 steps that were searched afresh in both codes had the same sort of outcome, though in one a search found only a part of the path. Their r²SCAN+rVV10 barriers and other energies differed by a mean 0.018 eV (under 2%), and by at most 0.05 eV but for two reaction energies (0.13 and 0.28 eV), whose searches probably found different products. The other 2 weren't compared.", "In a random 44 steps with a whole barrier, a harder search from another seed moved that by a mean 0.04 eV (3%), and lowered no highest saddle by over 0.05 eV, but in two it found only a barrier 0.3 or 0.5 eV (5 or 48%) higher. Of eight with a partial or stray path, it lowered one by 1.05 eV (75% of those barriers' mean). Of 11 with no barrier, it gave a saddle in one. ", "Energies are electronic ones, extrapolated to no smearing, with no zero-point, thermal or entropy terms and no spin–orbit coupling. They hold for this slab and coverage, and the slab's size wasn't varied for this case.", "A surface that earlier steps prepared may not be in its lowest form. "], "reacting_bonds": {"mechanism_searched": "The reacting Si atom gains F, and the O atom from which it parts gains CF₃.", "site_and_mechanism": "directly", "bonds_to_form": ["Si81–F108", "O85–C107"], "bonds_to_break": ["F108–C107", "Si81–O85"]}, "outcome": "One saddle was found on the path.", "values": [{"quantity": "barrier", "definition": "The energy of the saddle less that of the path's start.", "eV": {"r²SCAN+rVV10": 3.26, "CCSD(T) on a cluster": 3.72, "HSE06-D3(BJ)": 3.63, "rev-vdW-DF2": 3.16, "RPBE": 3.63, "ωB97M-V on a cluster": 3.53}, "agreement": "The slab's 3 methods with dispersion span 0.47 eV, or 14% of r²SCAN+rVV10's value.", "zero_point_term_to_add_eV": {"r²SCAN+rVV10": -0.02}}, {"quantity": "saddle's energy from the gas", "definition": "The energy of the saddle less that of the reactants apart. It's negative where the saddle lies below the gas's level.", "eV": {"r²SCAN+rVV10": 3.0, "CCSD(T) on a cluster": 3.56, "HSE06-D3(BJ)": 3.49, "rev-vdW-DF2": 2.99, "RPBE": 3.85, "ωB97M-V on a cluster": 3.36}, "agreement": "The slab's 3 methods with dispersion agree on the sign, and span 0.50 eV, or 17% of r²SCAN+rVV10's value. RPBE, without dispersion, has the same sign as r²SCAN+rVV10.", "zero_point_term_to_add_eV": {"r²SCAN+rVV10": 0.0}}, {"quantity": "reverse barrier", "definition": "The energy of the saddle less that of the path's end.", "eV": {"r²SCAN+rVV10": 2.56, "CCSD(T) on a cluster": 2.93, "HSE06-D3(BJ)": 2.76, "rev-vdW-DF2": 2.39, "RPBE": 2.37, "ωB97M-V on a cluster": 2.71}, "agreement": "The slab's 3 methods with dispersion span 0.37 eV, or 14% of r²SCAN+rVV10's value.", "zero_point_term_to_add_eV": {"r²SCAN+rVV10": -0.04}}, {"quantity": "largest rise", "definition": "Each method's own largest rise from one state to a later one, between the reactants and the products, among the states that it calculated. In r²SCAN+rVV10 it's from the path's start to the saddle.", "eV": {"r²SCAN+rVV10": 3.26, "CCSD(T) on a cluster": 3.72, "HSE06-D3(BJ)": 3.63, "rev-vdW-DF2": 3.16, "RPBE": 3.85, "ωB97M-V on a cluster": 3.53}, "agreement": "The slab's 3 methods with dispersion span 0.47 eV, or 14% of r²SCAN+rVV10's value.", "zero_point_term_to_add_eV": {"r²SCAN+rVV10": -0.02}}, {"quantity": "adsorption energy", "definition": "The energy of the path's start less that of the reactants apart. It's negative where the gas binds, before it reacts. Only places near the reacting sites were searched.", "eV": {"r²SCAN+rVV10": -0.26, "CCSD(T) on a cluster": -0.16, "HSE06-D3(BJ)": -0.14, "rev-vdW-DF2": -0.17, "RPBE": 0.21, "ωB97M-V on a cluster": -0.17}, "agreement": "The slab's 3 methods with dispersion agree on the sign, and span 0.12 eV, or 46% of r²SCAN+rVV10's value. RPBE, without dispersion, has the opposite sign to r²SCAN+rVV10.", "zero_point_term_to_add_eV": {"r²SCAN+rVV10": 0.02}}, {"quantity": "reaction energy", "definition": "The energy of the path's end less that of the reactants apart. It's negative where the step releases energy. The product is the minimum in which this path ends, and may not be the lowest.", "eV": {"r²SCAN+rVV10": 0.44, "CCSD(T) on a cluster": 0.64, "HSE06-D3(BJ)": 0.73, "rev-vdW-DF2": 0.6, "RPBE": 1.47, "ωB97M-V on a cluster": 0.65}, "agreement": "The slab's 3 methods with dispersion agree on the sign, and span 0.29 eV, or 66% of r²SCAN+rVV10's value. RPBE, without dispersion, has the same sign as r²SCAN+rVV10.", "zero_point_term_to_add_eV": {"r²SCAN+rVV10": 0.04}}, {"quantity": "reaction energy to the lowest product found", "definition": "The same equation's energy, to the lowest product of a separate search over sites and conformers, which a learned potential proposed and DFT relaxed. No path to that product was calculated. This case's series take this value. Its route or site: directly. In it O78 is bonded to C107 and Si54; Si81 is bonded to F108, F101, F105 and O85; C107 is bonded to F110, F109, F111 and O78; F108 is bonded to Si81.", "eV": {"r²SCAN+rVV10": -0.12, "HSE06-D3(BJ)": 0.22, "rev-vdW-DF2": 0.06, "RPBE": 0.95}, "agreement": "The slab's 3 methods with dispersion disagree on the sign, and span 0.34 eV, or 283% of r²SCAN+rVV10's value. RPBE, without dispersion, has the opposite sign to r²SCAN+rVV10."}], "rate_constants": {"about": "log₁₀ of rates in s⁻¹ over one saddle at one site, by harmonic transition-state theory. Each takes its method's energies, and r²SCAN+rVV10's quantum vibrations of the atoms that the zero-point terms cover, with those under 50 cm⁻¹ raised to that. The spread is that of the methods with dispersion. It isn't the whole error, since tunnelling, other paths, anharmonic motion and the other atoms' entropy are left out. None is given where a barrier is too low for the theory, or from a molecule that the method binds by under 3kT. They haven't been checked against measurements, and aren't rates of growth or etching.", "tables": [{"of": "From the gas over the saddle. It's for a free site and an ideal gas at 1 Torr, and holds while adsorbed molecules mostly desorb again. None is given where they would mostly fill the site.", "rates": [{"celsius": 25, "log10_per_second": {"r²SCAN+rVV10": -50.0, "CCSD(T) on a cluster": -59.4, "HSE06-D3(BJ)": -58.2, "rev-vdW-DF2": -49.8, "RPBE": -64.3, "ωB97M-V on a cluster": -56.0}, "spread_in_decades": 9.6}, {"celsius": 250, "log10_per_second": {"r²SCAN+rVV10": -27.9, "CCSD(T) on a cluster": -33.2, "HSE06-D3(BJ)": -32.5, "rev-vdW-DF2": -27.8, "RPBE": -36.0, "ωB97M-V on a cluster": -31.3}, "spread_in_decades": 5.4}, {"celsius": 600, "log10_per_second": {"r²SCAN+rVV10": -15.9, "CCSD(T) on a cluster": -19.1, "HSE06-D3(BJ)": -18.7, "rev-vdW-DF2": -15.8, "RPBE": -20.8, "ωB97M-V on a cluster": -17.9}, "spread_in_decades": 3.3}]}, {"of": "From the path's start over the saddle. The molecule can desorb instead, so this doesn't rank gases by how readily they react.", "rates": [{"celsius": 25, "log10_per_second": {"r²SCAN+rVV10": -43.4, "CCSD(T) on a cluster": -51.2, "HSE06-D3(BJ)": -49.6, "rev-vdW-DF2": -41.8, "RPBE": null, "ωB97M-V on a cluster": -48.0}, "spread_in_decades": 9.4}, {"celsius": 250, "log10_per_second": {"r²SCAN+rVV10": -19.9, "CCSD(T) on a cluster": -24.3, "HSE06-D3(BJ)": null, "rev-vdW-DF2": -19.0, "RPBE": null, "ωB97M-V on a cluster": -22.5}}, {"celsius": 600, "log10_per_second": {"r²SCAN+rVV10": -7.4, "CCSD(T) on a cluster": null, "HSE06-D3(BJ)": null, "rev-vdW-DF2": null, "RPBE": null, "ωB97M-V on a cluster": null}}]}, {"of": "Backwards from the path's end over the saddle.", "rates": [{"celsius": 25, "log10_per_second": {"r²SCAN+rVV10": -30.2, "CCSD(T) on a cluster": -36.3, "HSE06-D3(BJ)": -33.4, "rev-vdW-DF2": -27.3, "RPBE": -27.0, "ωB97M-V on a cluster": -32.6}, "spread_in_decades": 9.0}, {"celsius": 250, "log10_per_second": {"r²SCAN+rVV10": -11.7, "CCSD(T) on a cluster": -15.1, "HSE06-D3(BJ)": -13.5, "rev-vdW-DF2": -10.0, "RPBE": -9.8, "ωB97M-V on a cluster": -13.0}, "spread_in_decades": 5.1}, {"celsius": 600, "log10_per_second": {"r²SCAN+rVV10": -1.8, "CCSD(T) on a cluster": -3.9, "HSE06-D3(BJ)": -2.9, "rev-vdW-DF2": -0.8, "RPBE": -0.7, "ωB97M-V on a cluster": -2.6}, "spread_in_decades": 3.1}]}]}, "states": {"about": "All of these are r²SCAN+rVV10's, unless a key names another method. An atom's number is its place in the cell, and a bonded neighbour is any atom within about 1.3 times the sum of the covalent radii, which at a saddle can be a mere contact. Energies count from the surface before the step, with any arriving gas far away. An imaginary wavenumber is from DFT's curvature along a direction that the optimiser's model gave, so its size is roughly a lower limit. Stiff vibrations are the harmonic ones above 1300 cm⁻¹, of the atoms around the reacting bonds alone. A slab's gap and edges are those of the whole thin slab at its k-points, surface states and underside included, so they aren't the material's own. Where a molecule has no bound empty level, its LUMO is a state of its box. The dipole is the whole cell's, and is positive where its positive end is on top. Bader's charges are from VASP's smooth valence density, in basins that critic2 found, and in tests lay up to 0.23 e from those of our DFT code (about 6% of Si's, and 10% of H's). ", "in_order": [{"state": "the surface before the step", "is": "a minimum", "lengths_Å": {"Si81–O85": 1.6}, "bonded_neighbours_Å": {"Si81": "F101 1.57, F105 1.58, O78 1.59, O85 1.60", "O85": "Si81 1.60, Si61 1.61"}, "bader_charges_e": {"Si81": 3.28, "O85": -1.62}, "gap_eV": {"r²SCAN+rVV10": 6.99, "HSE06-D3(BJ)": 8.18}, "band_edges_from_the_vacuum_eV": {"r²SCAN+rVV10": {"highest_filled": -9.26, "lowest_empty": -2.27}, "HSE06-D3(BJ)": {"highest_filled": -10.2, "lowest_empty": -2.02}}, "dipole_e_Å": -0.99, "angles_deg": {"Si81–O85–Si61": 148}}, {"state": "the arriving gas", "is": "a molecule of CF₄", "lengths_Å": {"F108–C107": 1.32}, "bonded_neighbours_Å": {"C107": "F110 1.32, F111 1.32, F108 1.32, F109 1.32", "F108": "C107 1.32"}, "bader_charges_e": {"C107": 2.64, "F108": -0.66}, "homo_lumo_gap_eV": {"r²SCAN+rVV10": 10.78, "HSE06-D3(BJ)": 11.86}}, {"state": "the path's start", "is": "a minimum", "energy_eV": -0.26, "lengths_Å": {"Si81–F108": 3.33, "O85–C107": 3.35, "F108–C107": 1.33, "Si81–O85": 1.6}, "bonded_neighbours_Å": {"Si81": "F101 1.57, F105 1.58, O78 1.59, O85 1.60", "O85": "Si81 1.60, Si61 1.61", "C107": "F111 1.32, F110 1.33, F108 1.33, F109 1.33", "F108": "C107 1.33"}, "bader_charges_e": {"Si81": 3.28, "O85": -1.62, "C107": 2.62, "F108": -0.65, "sum over the atoms from the gas": -0.01}, "gap_eV": {"r²SCAN+rVV10": 7.0, "HSE06-D3(BJ)": 8.2}, "dipole_e_Å": -0.94}, {"state": "the saddle", "is": "a saddle", "energy_eV": 3.0, "lengths_Å": {"Si81–F108": 1.69, "O85–C107": 2.39, "F108–C107": 2.31, "Si81–O85": 1.75}, "angles_deg": {"C107–F108–Si81": 99, "O85–Si81–F108": 83, "F108–C107–O85": 58, "Si81–O85–C107": 94}, "stiff_vibrations_per_cm": [1514, 1556], "bonded_neighbours_Å": {"Si81": "F101 1.61, F105 1.64, F108 1.69, O78 1.69, O85 1.75", "O85": "Si61 1.60, Si81 1.75", "C107": "F111 1.25, F109 1.25, F110 1.26", "F108": "Si81 1.69"}, "bader_charges_e": {"Si81": 3.29, "O85": -1.54, "C107": 2.6, "F108": -0.81, "sum over the atoms from the gas": -0.05}, "gap_eV": {"r²SCAN+rVV10": 2.33, "HSE06-D3(BJ)": 3.62}, "dipole_e_Å": -0.46}, {"state": "the path's end", "is": "a minimum", "energy_eV": 0.44, "lengths_Å": {"Si81–F108": 1.56, "O85–C107": 1.36, "F108–C107": 2.72, "Si81–O85": 3.25}, "bonded_neighbours_Å": {"Si81": "F108 1.56, F101 1.56, F105 1.57, O78 1.61", "O85": "C107 1.36, Si61 1.64", "C107": "F111 1.33, F109 1.34, F110 1.35, O85 1.36", "F108": "Si81 1.56"}, "bader_charges_e": {"Si81": 3.28, "O85": -1.38, "C107": 2.53, "F108": -0.83, "sum over the atoms from the gas": -0.27}, "gap_eV": {"r²SCAN+rVV10": 7.07, "HSE06-D3(BJ)": 8.26}, "dipole_e_Å": -1.14}]}, "structures": {"about": "Positions in Å of the reacting groups and the atoms that hold them, with the vacuum along +z. The minima and saddles are r²SCAN+rVV10's. The slab is periodic in its plane, so two bonded atoms may be printed a cell apart.", "the path's start": "Si61 7.44 13.99 11.83; O78 3.81 13.34 12.39; Si81 4.97 13.17 13.47; O85 6.44 13.25 12.85; F101 4.81 14.29 14.56; F105 4.78 11.78 14.19; C107 8.24 12.85 15.64; F108 7.05 12.34 15.93; F109 8.82 12.09 14.72; F110 8.09 14.08 15.17; F111 8.99 12.87 16.73", "the saddle": "Si61 7.42 13.93 11.81; O78 4.17 13.33 12.25; Si81 5.01 12.56 13.48; O85 6.55 13.18 12.92; F101 4.83 13.62 14.69; F105 3.77 11.51 13.76; C107 7.61 12.97 15.06; F108 5.99 11.48 14.34; F109 8.43 12.15 14.59; F110 7.81 14.20 14.87; F111 7.00 12.69 16.12", "the path's end": "Si61 7.66 14.27 11.72; O78 3.71 12.98 12.51; Si81 4.12 12.19 13.85; O85 6.77 13.89 13.05; F101 3.69 13.05 15.08; F105 3.39 10.80 13.93; C107 7.30 13.94 14.30; F108 5.63 11.81 14.00; F109 8.00 12.84 14.60; F110 8.13 14.99 14.45; F111 6.32 14.08 15.19"}, "run_times": ["search for the lowest product with the learned potential PET-MAD and D3(BJ), 2 runs (106 to 111 atoms): 309 to 414 s each on 16 vCPUs (AMD EPYC).", "relaxations with the learned potential PET-MAD and D3(BJ) (106 atoms): 180 s on 8 vCPUs (Intel Xeon).", "search for the step's paths with the learned potential PET-MAD and D3(BJ) (111 atoms): 3,078 s on 16 vCPUs (AMD EPYC).", "starts for a second search with the learned potential PET-MAD and D3(BJ) (111 atoms): 432 s on 8 vCPUs (AMD EPYC).", "searches for saddles and their ends with a learned potential, and not DFT (111 atoms): 251 s on one shared H100.", "first guesses at the step's saddles with the learned potential PET-MAD and D3(BJ) (111 atoms): 365 s on 16 vCPUs (AMD EPYC).", "relaxations with a learned potential, and not DFT (111 atoms): 37 s on one shared H100.", "checks of the proposed structures with the learned potential PET-MAD and D3(BJ) (111 atoms): 22 s on 8 vCPUs (AMD EPYC).", "single points of a molecule or a capped cluster in HSE06-D3(BJ), ωB97M-V, r²SCAN+rVV10, in a triple-zeta basis, in PySCF, 2 runs (5 to 10 atoms): 41 to 59 s each on 8 vCPUs (AMD EPYC, Intel Xeon).", "CCSD(T) of a molecule or a capped cluster in a triple-zeta basis, with MP2 in a quadruple-zeta one, in PySCF, 2 runs (5 to 10 atoms): 42 to 97 s each on 8 vCPUs (AMD EPYC, Intel Xeon).", "single points of a molecule or a capped cluster in HSE06-D3(BJ), ωB97M-V, r²SCAN+rVV10, in a triple-zeta basis, in PySCF, 3 runs (15 atoms): 108 to 113 s each on 16 vCPUs (AMD EPYC, Intel Xeon).", "CCSD(T) of a molecule or a capped cluster in a triple-zeta basis, with MP2 in a quadruple-zeta one, in PySCF, 3 runs (15 atoms): 1,439 to 1,652 s each on 16 vCPUs (Intel Xeon)."]}